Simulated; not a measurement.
{"formula": "LaCoGe3", "space_group": "I4mm", "property": "sound speeds, the Debye temperature, and rough estimates of the thermal conductivity", "method": {"name": "Christoffel's equation for sound, starting from the crystal as relaxed in vdW-DF-cx", "program": "VASP 6.6.1", "run_in": "vdW-DF-cx", "by_quantity": ["Debye temperature, longitudinal speed of sound, transverse speed of sound: vdW-DF-cx, from the elastic constants"], "in_general": "The elastic constants, from strained cells in the ground state's own method, give the speeds and the Debye temperature. Cahill's model gives the conductivity of a glass, and Slack's formula a rough one for the crystal, with no scattering calculated and the anharmonicity guessed from Poisson's ratio. In our test on 51 measured crystals, with r²SCAN's elastic constants, Slack's was typically off by a factor of 2.6, either way. The ground state's own program gives the stresses. Our own scripts fit the elastic constants to them, and apply the published formulas."}, "values": {"longitudinal_sound_speed_of_a_polycrystal_in_km/s": 4.95, "shear_sound_speed_of_a_polycrystal_in_km/s": 2.81, "Debye_mean_of_the_sound_speeds_in_km/s": 3.12, "highest_sound_speed_in_any_direction_in_km/s": 5.06, "lowest_sound_speed_in_any_direction_in_km/s": 2.69, "acoustic_impedance_of_a_polycrystal_in_MRayl": 37.5, "Debye_temperature_from_the_elastic_constants_in_K": 353, "least_lattice_thermal_conductivity_at_300_K_by_Cahill's_model_in_W/(m_K)": 0.78, "lattice_thermal_conductivity_at_300_K_by_Slack's_formula_in_W/(m_K)": null}, "structure": {"cell": {"a": 4.313, "c": 9.785}, "sites": [["La", "2a", 0, 0, 0], ["Co", "2a", 0, 0, 0.3353], ["Ge", "2a", 0, 0, 0.5683], ["Ge", "4b", 0, 0.5, 0.2427]], "relaxed_in": "vdW-DF-cx", "starting_structure": "a measured one from the Crystallography Open Database"}, "notes_on_the_results": {"notes": ["Sound, from the elastic constants by VASP's vdW-DF-cx: in a polycrystal 4.95 km/s lengthwise and 2.81 in shear, from a bulk modulus of 106 GPa, a shear modulus of 59.8 GPa and a density of 7.59 g/cm³. Its acoustic impedance is 37.5 MRayl.", "The three waves' speeds in km/s are 5.06, 2.94 and 2.69 along a; 4.86, 2.69 and 2.69 along c. Over all directions they range from 2.69 to 5.06.", "Debye temperature: 353 K, from a mean speed of 3.12 km/s, which is over the single crystal's directions and weights the slowest waves most.", "Cahill's model gives 0.78 W/(m K) at 300 K for the conductivity that its lattice would have as a glass, which is roughly the least that it could have.", "In vdW-DF-cx it is a metal, whose electrons carry and scatter heat, so Slack's estimate is left out."]}, "run_times": {"this_calculation": ["The learned potential PET-OMat, finite-difference Hessian to precondition DFT's relaxation, 4 runs (5 atoms): 9 to 13 s each on 4 vCPUs (Intel Xeon), summing to 44 s.", "VASP, vdW-DF-cx relaxation in a fixed cell for the elastic constants, 4 runs (5 atoms, 16×16×16 k-mesh, 3 steps): 15 to 70 min each on 16 vCPUs, summing to 2.9 h.", "Together these used 46 vCPU-hours."]}}